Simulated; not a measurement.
{"formula": "MgCdGe2As4", "space_group": "I-4", "property": "point defect", "of": {"defect": "Li on Mg's site"}, "method": {"name": "DD-RSH-CAM supercell at one k-point, with the atoms held where r²SCAN+rVV10 left them after a search in PBEsol, and corrected for its size", "program": "VASP 6.6.1, with our DFT code for the band gap and the permittivities, our DFT code for the step to the valence-band top, and pydefect 0.10.1 for the correction", "known_error": "Four deep acceptors' levels were 0.4 to 1.2 eV deeper than measured. Any check of this hybrid's levels against measurement, here or in the notes, used r²SCAN's step from the supercell's highest filled level to the valence-band top. None was repeated with the hybrid's own step, which is used here. That step is calculated in our DFT code, and is taken to be the same in VASP."}, "notes": ["Charges from +1 to −1 were calculated, in a supercell of 48 atoms whose images lie 10.9 Å apart. There, at one mean-value k-point, away from Γ, VASP relaxed eight defect structures with PBEsol, and then, with r²SCAN+rVV10, the best at each charge that the defect held. A relaxation stops, often at its first step in the second functional, once it is predicted to gain under 4 meV more in the first or 8 meV in the second, and that gain is counted. One that runs out of steps may have up to 50 meV left. The size correction (after Kumagai and Oba) uses a static permittivity of 13.7 to 13.9 by axis.", "Only the nearest neighbours are listed, so longer bonds may be left out.", "A shallow level's depth isn't the hybrid's own, since the model takes its mass and permittivity from the study in r²SCAN."], "caution": "The crystal's structure or ground state is in some doubt; see the notes after the results.", "structure": {"cell": {"a": 5.949, "c": 11.142}, "sites": [["Mg", "2a", 0, 0, 0], ["Cd", "2c", 0, 0.5, 0.25], ["Ge", "2b", 0, 0, 0.5], ["Ge", "2d", 0, 0.5, 0.75], ["As", "8g", 0.2232, 0.2532, 0.6232]], "relaxed_in": "r²SCAN+rVV10", "starting_structure": "a calculated one from the Open Quantum Materials Database"}, "values": {"host_band_gap_eV": 1.24, "stable_charges": [0, -1], "transition_levels": [{"charges": "0/-1", "above_valence_band_eV": 0.02, "below_conduction_band_eV": 1.22, "kind": "shallow acceptor"}]}, "ground_state": {"method": "r²SCAN+rVV10", "program": "our DFT code", "energy_above_hull_meV_per_atom": 6, "magnetic_order": "none"}, "notes_on_the_results": {"notes": ["VASP then ran DD-RSH-CAM on two of the defect's structures and on the perfect cell, with the atoms held. Those are the states that were stable in r²SCAN or might become so, and the hybrid hasn't tested any other charge. The valence-band top is the perfect cell's highest level, moved by DD-RSH-CAM's own step from its k-point to the true top, and the gap of 1.2 eV is DD-RSH-CAM's by our DFT code. The step from the perfect cell's highest filled level to the valence-band top is 0.38 eV, by two DD-RSH-CAM runs in our DFT code on r²SCAN+rVV10's structures: the perfect supercell at its one k-point, and the crystal's own cell on a k-mesh. Having only one k-point shifts that level, usually downwards through the exact exchange, and counting the step from it cancels that error. DD-RSH-CAM's share of exact exchange falls from 100% at short range to 9% at long range, which is the inverse of the crystal's electronic permittivity, and is half way between at 0.4 Å.", "As the Fermi level rises through the gap, the defect's charge goes from 0 to −1. (0/−1) is shallow: no deeper state of its hole was found, and a hydrogen-like model with a calculated band mass of 0.33 free-electron masses binds it by roughly 0.024 eV. No positive state was found to be stable in the gap.", "Counting from the valence-band top, the study from r²SCAN+rVV10's energies, in HSE06's gap of 1.1 eV, has (0/−1) shallow, about 0.024 eV from the valence-band top by a hydrogen-like model.", "At a charge of −1, it has 4 As at 2.48 Å, where Mg had 4 As at 2.60 Å.", "The remaining notes are on the crystal's structure and ground state.", "At its size, the gap in r²SCAN+rVV10 is typically 20 to 40% too narrow, by our tests, and can be under half the real one."]}, "run_times": {"this_property": ["Our DFT code, r²SCAN DFPT permittivity and Born charges with their ground state (8 atoms, 200 k-points, further k-points of its own for the field's response): 5.0 min on 4 vCPUs (Intel Xeon 6975P-C).", "Our DFT code, RPA@r²SCAN dielectric matrix at one q-point with its ground state (8 atoms, 4 k-points, 823 empty bands, 150 eV screening cutoff): 17 s on 16 vCPUs (AMD EPYC).", "Our DFT code, DD-RSH-CAM single point (8 atoms, 75 k-points): 48 s on 16 vCPUs (AMD EPYC).", "Our DFT code, DD-RSH-CAM's screened stand-in single point with band energies (8 atoms, 75 k-points, bands at 2 k-points): 77 s on 16 vCPUs (AMD EPYC).", "Our DFT code, r²SCAN single point, 2 runs (8 atoms): 10 s (4×4×4 k-mesh) and 13 s (200 k-points) on 4 vCPUs.", "Our DFT code, r²SCAN single point with band energies, 3 runs (8 atoms): from 9 s (128 k-points, bands at 3 k-points) to 23 s (128 k-points, bands at 97 k-points) on 4 vCPUs, summing to 45 s.", "Our DFT code, HSE06 single point with band energies (8 atoms, 75 k-points, bands at 2 k-points): 60 s on 16 vCPUs (AMD EPYC).", "Our DFT code, r²SCAN DFPT Γ-point phonons, permittivity and Born charges with their ground state (8 atoms, 200 k-points, further k-points of its own for the field's response): 2.7 min on 16 vCPUs (AMD EPYC).", "pydefect, finite-size charge corrections, 8 runs: 2 to 3 s each on 4 vCPUs, summing to 21 s.", "Our DFT code, DD-RSH-CAM single point of the perfect supercell for the step to the valence-band top (48 atoms, 1 k-point): 17 s on 16 vCPUs (Intel Xeon).", "Our DFT code, DD-RSH-CAM single point with band edges for the step to the valence-band top (8 atoms, 125 k-points): 15 s on 16 vCPUs (Intel Xeon).", "Its runs, timed or not, include those on the perfect crystal, and the semilocal search for the defect's structures."]}}